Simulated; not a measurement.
{"property": "binding of a point defect to a dislocation", "host": "Si", "host_structure": "diamond-cubic", "dislocation": "30° Shockley partial", "burgers_vector": "1/6⟨112⟩, 2.22 Å long", "line": "⟨110⟩", "glide_plane": "{111}", "form": "glide set, with its core atoms paired along the line", "defect": "Ir in place of Si", "series": ["Substitutes for Si, and its vacancy, at the 30° Shockley partial in Si, by defect", "Ir in place of Si at the dislocations of Si, by dislocation", "Substitutional Ir at the 30° Shockley partial in diamond-cubic elements, by host"], "definition": "The defect's energy in the perfect crystal less that at its best place found at the core, each over the same cell without it, so that a positive value means attraction. The defect is defined by the atoms added and removed, and may take any shape. The main value has the Fermi level at the middle of each method's own gap, and on each side the charge that HSE06 makes stable there, among those found. The cores' own bands keep their filling.", "cell": "A periodic cell of 576 atoms, 15.4 Å long along the line, has two straight dislocations of opposite sign, joined by a ribbon of intrinsic stacking fault. Each lies 18 Å from the nearest other, and the cell was strained to cancel its mean stress, except along the line. One dislocation takes the defect.", "method": "Plane-wave PAW DFT in our DFT code, at 0 K, with no vibrations or spin–orbit coupling. Every run has a cutoff of 330 eV (the middle of its fade, and below the program's default for many elements) and Gaussian smearing of 0.01 eV. r²SCAN relaxed the structures, at its own lattice. The values in HSE06 and a dielectric-dependent r²SCAN hybrid (8.5% exact exchange, which is 1/ε∞ in r²SCAN) are single points on those. Each supercell's energy follows our DFT code's search for lower electronic states, magnetic ones included. The reference is a perfect supercell of 576 atoms with the same length along the line. Forces are under 0.02 eV/Å, at the k-point (¼, ¼, ¼). Charged cells have Kumagai and Oba's correction, with r²SCAN's static permittivity (a mean of 11.7), and the two cells are aligned by the potential at the atoms farthest from the cores. A charge counts only where our own test finds its carriers bound to the defect, and not spread through the cell or along a core. A carrier that only a hybrid's own relaxation would trap is missed.", "search": "At the core the learned potential PET-MAD made 79 relaxations, from unlike sites and from random leaps. At each charge of the main search another learned potential relaxed 59 starts. DFT relaxed 16 structures: the lowest of those and some sites picked for their strain or bonding, and at other charges its own lowest and some with a bond opened. The perfect crystal was searched likewise, with 3 in DFT.", "known_errors": "This kind of calculation missed its small check against measurements. In Si, r²SCAN binds neutral O 44% and neutral B 90% more strongly than measured, and neutral Au 53% more weakly, though measurements average over sites. A weaker check of sites, mostly against images of nitride alloys, passed with 9 of 10: in eight cases in GaN, AlN and diamond (four from one experiment) r²SCAN puts the solute on the observed side of the core, as its size alone would, and in GaN it picks the dislocation that gathers more Al, but not the one that gathers more Mg. Binding energies in other hosts, and the charge levels, are unchecked. In 15 repeats, a cell with 1.8 times the atoms changed r²SCAN's binding by 0.025 eV (3%) on average, and by up to 0.08 eV (20%) for a charged dopant in GaAs. In 5, a longer line changed it by 0.016 eV (1%) on average. In 29 random cases, two searches from different seeds, one twice as wide and neither with exchanges of atoms, gave main values within 0.05 eV in 25. For a vacancy and an interstitial in SiC they differed by 0.6 and 0.7 eV (19 and 66%). In 6 cases the energy at some charge differed by over 0.1 eV, so the other charges and the levels are less sure. On 67 bindings in 14 semiconductors, r²SCAN in VASP differed by 0.024 eV (2%) on average, and at most by 0.18 eV (43%), for Cu in InP. That leaves out five in which VASP ended in another spin state, and those in which it gave no value. In 58 tests of r²SCAN, PBEsol and RPBE on small cells, these settings gave forces within 0.5% of those at 600 eV with the default cores.", "charge": {"at_the_core": -1, "in_the_perfect_crystal": 1}, "binding_energy_eV": {"r²SCAN": 0.5, "HSE06": 0.63, "dielectric-dependent r²SCAN hybrid": 0.6}, "agreement": "All find attraction. They span 0.13 eV, or 23% of their mean size.", "by_charge": {"+1": {"r²SCAN at the core": "4 Si at 2.29–2.35 Å, 0.0 μB", "r²SCAN in the perfect crystal": "4 Si at 2.32 Å, 0.0 μB", "binding_eV": {"r²SCAN": 0.06, "HSE06": 0.09}}, "0": {"r²SCAN at the core": "4 Si at 2.27–2.41 Å, 1.0 μB", "r²SCAN in the perfect crystal": "4 Si at 2.31–2.33 Å, 1.0 μB", "binding_eV": {"r²SCAN": 0.4, "HSE06": 0.42}}, "−1": {"r²SCAN at the core": "5 Si at 2.28–2.78 Å, 0.0 μB", "r²SCAN in the perfect crystal": "4 Si at 2.29–2.30 Å, 0.0 μB", "binding_eV": {"r²SCAN": 0.93, "HSE06": 1.01}}}, "charge_levels": {"about": "Transitions between the charges that count, in eV above the perfect crystal's valence edge, so with no shallow, hydrogen-like ones. HSE06 has only the charges that r²SCAN makes stable in or near its gap, at the core or in the crystal. The core's are given only within the window in which the clean core stays neutral, as judged by the clean array's bands and by opening a bond to trap two carriers.", "r²SCAN": {"crystal's_gap": 0.77, "in_the_perfect_crystal": {"+1/0": 0.45, "0/−1": 0.76}, "window": [0.14, 0.73], "at_the_core": {"0/−1": 0.23}, "binding_eV_with_the_Fermi_level_at_the_window's_ends": [0.09, 0.9]}, "HSE06": {"crystal's_gap": 1.15, "in_the_perfect_crystal": {"+1/0": 0.61, "0/−1": 0.93}, "window": [0.16, 1.11], "at_the_core": {"+1/0": 0.27, "0/−1": 0.33}, "binding_eV_with_the_Fermi_level_at_the_window's_ends": [0.09, 1.01]}}, "by_place": {"about": "r²SCAN's binding at each unlike place that it relaxed, with the charge 0 there and in the perfect crystal. It leaves out 2 where the defect didn't hold that charge or the other dislocation changed, which may be lower.", "columns": ["x from the core's middle (Å)", "y", "the clean site's volume (% over the crystal's)", "nearest atoms", "binding (eV)"], "rows": [[-1.7, -2.5, 3.6, "4 Si at 2.27–2.41 Å", 0.4], [0.4, 0.6, 1.9, "5 Si at 2.30–2.74 Å", 0.37], [-1.8, -0.1, 8.3, "4 Si at 2.32–2.36 Å", 0.29], [2.3, 3.8, -2.9, "4 Si at 2.27–2.36 Å", 0.23], [-1.0, 3.8, -5.0, "4 Si at 2.28–2.33 Å", 0.2], [-9.5, -8.9, 0.1, "4 Si at 2.30–2.33 Å", 0.03, "between the dislocations"]]}, "structures_in_r²SCAN": {"about": "Of the main states. Atoms are given in Å from the guest, with z along the line, and at the core y normal to {111}. The crystal's nearest neighbours are 2.36 Å apart. A Löwdin charge depends on its basis, and suits only a comparison of the two places.", "clean_core": {"period_ang": 7.7, "in_7.70_ang_of_line": {"rings_of_3_4_5_or_7_atoms": {"5": 3}, "atoms_without_their_four_usual_neighbours": {}}, "shortest_and_longest_bonds_ang": {"Si–Si": [2.31, 2.46]}, "least_and_greatest_bond_angle_deg": [90, 126]}, "at_the_core": {"ang_from_the_core's_middle": 0.7, "side": "the extra half-plane's (compressed)", "clean_site's_Voronoi_volume_percent_over_the_crystal's": 1.9, "clean_site's_neighbours": {"Si": 4}, "electron's_potential_energy_at_the_clean_site_over_the_far_atoms'_eV": 0.03, "nearest_atoms": "5 Si at 2.28–2.78 Å", "ang_off_its_site": 0.39, "host_atoms_that_moved_over_0.3_bonds": 0, "Lowdin_charge_e": 0.16, "moment_added_to_the_cell_muB": 0.0, "charge_correction_eV": 0.07, "atoms": ["Ir 0.00 0.00 0.00", "Si 1.57 -0.76 -1.48", "Si -2.17 -0.65 -0.35", "Si -0.22 2.16 -0.76", "Si -0.36 0.15 2.40", "Si 2.71 0.02 0.64", "Si 1.72 -0.82 2.62", "Si -1.36 3.18 1.08", "Si -2.00 -3.05 -0.10", "Si -3.51 -0.05 1.47", "Si 1.90 3.14 -1.02", "Si 1.41 -3.14 -1.68", "Si -0.28 2.40 2.98", "Si 3.00 2.36 0.87", "Si -3.26 -0.01 -2.40", "Si 1.43 -3.15 2.21", "Si -2.27 -0.80 3.36"]}, "in_the_perfect_crystal": {"nearest_atoms": "4 Si at 2.32 Å", "ang_off_its_site": 0.0, "host_atoms_that_moved_over_0.3_bonds": 0, "Lowdin_charge_e": 0.17, "moment_added_to_the_cell_muB": 0.0, "charge_correction_eV": 0.06, "atoms": ["Ir 0.00 0.00 0.00", "Si -2.19 -0.78 0.00", "Si 1.10 -0.78 1.89", "Si 1.10 -0.78 -1.90", "Si 0.00 2.32 0.00", "Si -1.12 3.13 1.93", "Si -3.32 0.01 1.93", "Si -1.12 3.13 -1.94", "Si 2.23 3.13 0.00", "Si -3.32 0.01 -1.94", "Si -0.01 0.01 3.84", "Si 3.34 0.01 -1.91", "Si 3.34 0.01 1.91", "Si -2.20 -3.15 0.00", "Si 1.10 -3.15 1.91", "Si -0.01 0.01 -3.85", "Si 1.10 -3.15 -1.91"]}}, "run_times": ["r²SCAN relaxation of the host alone in the dipole's cell, with a search for lower electronic states, in our DFT code (576 atoms): 293 s on 32 vCPUs (AMD EPYC).", "a search of a defect's sites and shapes, with the learned potential PET-MAD, 2 runs (576 atoms): 249 to 441 s each on 16 vCPUs (AMD EPYC, Intel Xeon).", "r²SCAN relaxation of the defect in the dipole's cell, with a search for lower electronic states, in our DFT code, 16 runs (576 atoms): 34 to 68 s each on one H100.", "relaxations with a learned potential, and not DFT, 6 runs (576 atoms): 3 to 8 s each on one shared H100.", "HSE06 single point of the defect in the dipole's cell, with a search for lower electronic states, in our DFT code, 3 runs (576 atoms): 56 to 57 s each on one H100.", "HSE06 single point of the host alone in the dipole's cell, with a search for lower electronic states, in our DFT code (576 atoms): 46 s on one H100.", "r²SCAN relaxation of carriers that the clean core traps, in the dipole's cell, with a search for lower electronic states, in our DFT code, 2 runs (576 atoms): 335 to 360 s each on 32 vCPUs (AMD EPYC).", "dielectric-dependent r²SCAN hybrid single point of the defect in the dipole's cell, with a search for lower electronic states, in our DFT code (576 atoms): 72 s on one H100.", "dielectric-dependent r²SCAN hybrid single point of the host alone in the dipole's cell, with a search for lower electronic states, in our DFT code (576 atoms): 57 s on one H200.", "r²SCAN relaxation of the host alone in the perfect supercell, with a search for lower electronic states, in our DFT code (576 atoms): 321 s on 32 vCPUs (AMD EPYC).", "r²SCAN relaxation of the defect in the perfect supercell, with a search for lower electronic states, in our DFT code, 3 runs (576 atoms): 34 to 64 s each on one H100.", "HSE06 single point of the defect in the perfect supercell, with a search for lower electronic states, in our DFT code, 3 runs (576 atoms): 54 to 69 s each on one H100.", "HSE06 single point of the host alone in the perfect supercell, with a search for lower electronic states, in our DFT code (576 atoms): 47 s on one H100.", "dielectric-dependent r²SCAN hybrid single point of the defect in the perfect supercell, with a search for lower electronic states, in our DFT code (576 atoms): 73 s on one H100.", "dielectric-dependent r²SCAN hybrid single point of the host alone in the perfect supercell, with a search for lower electronic states, in our DFT code (576 atoms): 56 s on one H200."]}